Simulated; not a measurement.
{"title": "the first reaction of Cl₂ near the Ge–Ge dimer bond of (*Ge)₂(*GeBr)GeBr, on Ge(100)-(2×1), with one Br on each dimer atom", "sort": "an etchant's first reaction at a bond", "process": "chemical etching, by neutral molecules or atoms in a vacuum, with no ions, light or solvent", "equation": "the surface + Cl₂(g) → Cl (held as an anion, with a Bader charge of -0.5, near the surface but with no covalent bond to it) + Cl (on the site's own Ge49 and its neighbour Ge52), with the surface's Ge49–Ge52 (the named bond) parted", "notation": "A star marks an atom that is bound to the rest of the solid, a dot a dangling bond, and (g) one molecule or atom in the gas.", "surface": "Ge(100)-(2×1), with one Br on each dimer atom. It was made from the H-ended face, with Br in place of each H.", "molecules": ["Cl₂, chlorine"], "method": {"slab": "The slab was cut from the bulk crystal, with 7 atomic layers and an H-capped back. The lowest 2 layers and their H are held. For this record DFT relaxed all but the 32 held atoms of the slab's 80 (Ge₅₆H₁₆Br₈), in a periodic cell of 11.31 by 11.31 Å at 90° (1.28 nm²) that is 30 Å high. The cell's sides and the held atoms' places were set beforehand, with our DFT code, another plane-wave PAW code.", "dft": "Plane-wave PAW DFT in VASP 6.6.1, with a cutoff of 500 eV, a 2×2 mesh of k-points shifted from Γ by 0.5 and 0.5 of a step, Gaussian smearing of 0.01 eV and a dipole correction. Each gas is one molecule in a box, at the same cutoff. The PAW datasets are VASP's Br_GW, Cl_h, Ge_GW, Ge_d and H_GW, whose projectors are applied in real space on slabs. Of an element's two, the one with the d shell as valence is for its atoms in the bonds that the search named, those that leave, those bound to N, O or F before the step, and a gas's. Structures were converged on r²SCAN+rVV10's own forces, to 0.045 eV/Å unless a doubt says otherwise, by our optimiser, in which a learned potential only chooses the next point. Each energy is then a single point from a fresh start, with its total moment held at a whole number. Where a closed shell on a slab had orbitals that polarise easily, or a narrow gap, a start with opposed moments was tried too, and a triplet if that won, if the gap was narrow or, in r²SCAN+rVV10, if one atom had filled and empty levels close together. A molecule with a small gap was tried at other total moments. Other methods began from r²SCAN+rVV10's moments, and on a slab kept an open shell's total. The lowest state is given, and that search can miss a lower one. The values in HSE06-D3(BJ), rev-vdW-DF2 and RPBE are such single points on r²SCAN+rVV10's structures, and not those methods' own minima or saddles. RPBE has no dispersion term, so can put a state that dispersion binds, as it does a large adsorbed molecule, far too high. Short launches in RPBE start each run, seed its spins, and print the charges of r²SCAN+rVV10's orbitals, which they then hold still. Their energies and forces, of which VASP can warn, aren't used. HSE06's exact exchange is on VASP's coarser grid (PRECFOCK = Fast), which by an estimate puts about 1% of such cases off by 0.02 to 0.05 eV, or over 10% of a small value.", "search": "Paths were searched with the potential PET-MAD (PET-MAD-S 1.6, learned from r²SCAN without spin), with D3(BJ) added. From 3 choices of reacting atoms it relaxed 120 poses with the bonds half made, tried to climb from 16 of them to saddles, and drove the bonds from 10 other starts, and found 23 paths, repeats included. The choices were of these sorts: end on; side on. 4 of the lowest paths were then tried in DFT. The record gives one that runs downhill from the gas if there is one, and otherwise the lowest, preferring those without side reactions. Each saddle has a negative curvature in DFT, and was followed down on both sides. A lower path, or another reaction altogether, may exist. Any barrier between the gas and the path's start wasn't searched for in DFT. Beside those counts, a second search from 34 new starts, with another learned potential, offered DFT one further path. The path that is given came from it. Paths that begin after some other reaction were refused. That was so for 1 of the first search's tries, so another reaction may come first.", "clusters": "A value “on a cluster” is the slab's in HSE06-D3(BJ), plus the named method's less HSE06-D3(BJ)'s on H12Br2Cl2Ge9, which is cut from each structure around the reacting atoms, with H on its 12 cut bonds. A gas is its own cluster. Those runs are PySCF's, all-electron and scalar-relativistic (X2C), with density fitting and no counterpoise correction. The functionals are in x2c-TZVPPall with added diffuse functions, and the VV10 and rVV10 terms are evaluated on densities that were converged without them. Whatever the cluster leaves out, such as most of a molecule's binding by dispersion, stays the hybrid's. As a test of the cut, the change from r²SCAN+rVV10 to HSE06-D3(BJ) in the barrier differs by 0.00 eV between cluster and slab, or 0% of that value. In six steps of deposition, ωB97M-V's values on a cluster lay a mean 0.07 eV (6%) from its values on the whole slab in our DFT code, mostly binding more, and 0.19 eV (25%) for one adsorption.", "zero_point_terms": "They are harmonic, from the vibrations of 7 atoms at and around the reacting bonds, with all the others held. DFT's are from central differences of 0.03 Å, which soften the turning of an X–H, so that a free H₂'s or HF's reads up to about 200i cm⁻¹. "}, "known_errors": ["Where 17 saddles from the same search were set against experiments, mostly for small molecules on silicon and metals, r²SCAN+rVV10's energy from the gas was off by 0.38 eV on average (70% of their mean size), and too low in 16. Against seven measured activation energies of eliminations from silanes, halodisilanes and germanes in the gas, r²SCAN+rVV10 with zero-point terms was off by 0.18 eV on average (8%), and missed our mark on the changes between like reactions (0.28 eV off, or about 100% of their mean size). On those molecules ωB97M-V (7%) and CCSD(T) (5%) met our marks. The highest step of one atom's removal didn't predict the measured activation energies of eight whole etches of Si and SiO₂, and missed our mark. Three of those, all by halogens or their atoms, had a stage for which no path to a stable product was found, and the other five were off by 0.8 eV on average (about 80%). These checks, and any counts of repeated searches, are from calculations in our DFT code, another code. The quickest 26 of 28 steps that were searched afresh in both codes had the same sort of outcome, though in one a search found only a part of the path. Their r²SCAN+rVV10 barriers and other energies differed by a mean 0.018 eV (under 2%), and by at most 0.05 eV but for two reaction energies (0.13 and 0.28 eV), whose searches probably found different products. The other 2 weren't compared.", "In a random 44 steps with a whole barrier, a harder search from another seed moved that by a mean 0.04 eV (3%), and lowered no highest saddle by over 0.05 eV, but in two it found only a barrier 0.3 or 0.5 eV (5 or 48%) higher. Of eight with a partial or stray path, it lowered one by 1.05 eV (75% of those barriers' mean). Of 11 with no barrier, it gave a saddle in one. ", "Energies are electronic ones, extrapolated to no smearing, with no zero-point, thermal or entropy terms and no spin–orbit coupling. They hold for this slab and coverage, and the slab's size wasn't varied for this case.", "Only this bond was searched, so the etchant may react more easily at another. "], "doubts": ["Some of these results are doubtful; see the notes after them."], "reacting_bonds": {"mechanism_searched": "A search for the cleavage of just this bond found no path from the whole etchant and surface. So this one asked only for one Cl–Cl bond's parting beside it, and the equation tells what followed.", "how_the_search_began": "end on", "bonds_to_break": ["Cl81–Cl82"], "pairs_that_the_search_drew_together": ["Ge52–Cl81"]}, "outcome": "One saddle was found on the path.", "values": [{"quantity": "barrier", "definition": "The energy of the saddle less that of the path's start.", "eV": {"r²SCAN+rVV10": 0.59, "HSE06-D3(BJ)": 0.73, "rev-vdW-DF2": 0.44, "RPBE": 1.11, "ωB97M-V on a cluster": 0.94}, "agreement": "The slab's 3 methods with dispersion span 0.29 eV, or 49% of r²SCAN+rVV10's value.", "zero_point_term_to_add_eV": {"r²SCAN+rVV10": 0.0}}, {"quantity": "saddle's energy from the gas", "definition": "The energy of the saddle less that of the reactants apart. It's negative where the saddle lies below the gas's level.", "eV": {"r²SCAN+rVV10": 0.38, "HSE06-D3(BJ)": 0.52, "rev-vdW-DF2": 0.21, "RPBE": 1.21, "ωB97M-V on a cluster": 0.77}, "agreement": "The slab's 3 methods with dispersion agree on the sign, and span 0.31 eV, or 82% of r²SCAN+rVV10's value. RPBE, without dispersion, has the same sign as r²SCAN+rVV10.", "zero_point_term_to_add_eV": {"r²SCAN+rVV10": 0.0}}, {"quantity": "reverse barrier", "definition": "The energy of the saddle less that of the path's end.", "eV": {"r²SCAN+rVV10": 0.33, "HSE06-D3(BJ)": 0.23, "rev-vdW-DF2": 0.26, "RPBE": 0.11, "ωB97M-V on a cluster": 0.23}, "agreement": "The slab's 3 methods with dispersion span 0.10 eV, or 30% of r²SCAN+rVV10's value.", "zero_point_term_to_add_eV": {"r²SCAN+rVV10": -0.02}}, {"quantity": "largest rise", "definition": "Each method's own largest rise from one state to a later one, between the reactants and the products, among the states that it calculated. In r²SCAN+rVV10 it's from the path's start to the saddle.", "eV": {"r²SCAN+rVV10": 0.59, "HSE06-D3(BJ)": 0.73, "rev-vdW-DF2": 0.44, "RPBE": 1.21, "ωB97M-V on a cluster": 0.94}, "agreement": "The slab's 3 methods with dispersion span 0.29 eV, or 49% of r²SCAN+rVV10's value.", "zero_point_term_to_add_eV": {"r²SCAN+rVV10": 0.0}}, {"quantity": "adsorption energy", "definition": "The energy of the path's start less that of the reactants apart. It's negative where the gas binds, before it reacts. Only places near the reacting sites were searched.", "eV": {"r²SCAN+rVV10": -0.21, "HSE06-D3(BJ)": -0.21, "rev-vdW-DF2": -0.23, "RPBE": 0.09, "ωB97M-V on a cluster": -0.17}, "agreement": "The slab's 3 methods with dispersion agree on the sign, and span 0.02 eV, or 10% of r²SCAN+rVV10's value. RPBE, without dispersion, has the opposite sign to r²SCAN+rVV10.", "zero_point_term_to_add_eV": {"r²SCAN+rVV10": 0.01}}, {"quantity": "reaction energy", "definition": "The energy of the path's end less that of the reactants apart. It's negative where the step releases energy. The product is the minimum in which this path ends, and may not be the lowest.", "eV": {"r²SCAN+rVV10": 0.06, "HSE06-D3(BJ)": 0.28, "rev-vdW-DF2": -0.05, "RPBE": 1.09, "ωB97M-V on a cluster": 0.55}, "agreement": "The slab's 3 methods with dispersion disagree on the sign, and span 0.33 eV. RPBE, without dispersion, has the same sign as r²SCAN+rVV10.", "zero_point_term_to_add_eV": {"r²SCAN+rVV10": 0.02}}], "rate_constants": {"about": "log₁₀ of rates in s⁻¹ over one saddle at one site, by harmonic transition-state theory. Each takes its method's energies, and r²SCAN+rVV10's quantum vibrations of the atoms that the zero-point terms cover, with those under 50 cm⁻¹ raised to that. The spread is that of the methods with dispersion. It isn't the whole error, since tunnelling, other paths, anharmonic motion and the other atoms' entropy are left out. None is given where a barrier is too low for the theory, or from a molecule that the method binds by under 3kT. They haven't been checked against measurements, and aren't rates of growth or etching.", "tables": [{"of": "From the gas over the saddle. It's for a free site and an ideal gas at 1 Torr, and holds while adsorbed molecules mostly desorb again. None is given where they would mostly fill the site.", "rates": [{"celsius": 25, "log10_per_second": {"r²SCAN+rVV10": -4.6, "HSE06-D3(BJ)": -6.8, "rev-vdW-DF2": -1.7, "RPBE": -18.5, "ωB97M-V on a cluster": -11.1}, "spread_in_decades": 9.4}, {"celsius": 250, "log10_per_second": {"r²SCAN+rVV10": -1.5, "HSE06-D3(BJ)": -2.8, "rev-vdW-DF2": 0.2, "RPBE": -9.4, "ωB97M-V on a cluster": -5.2}, "spread_in_decades": 5.4}, {"celsius": 600, "log10_per_second": {"r²SCAN+rVV10": 0.3, "HSE06-D3(BJ)": -0.5, "rev-vdW-DF2": 1.3, "RPBE": -4.4, "ωB97M-V on a cluster": -1.9}, "spread_in_decades": 3.2}]}, {"of": "From the path's start over the saddle. The molecule can desorb instead, so this doesn't rank gases by how readily they react.", "rates": [{"celsius": 25, "log10_per_second": {"r²SCAN+rVV10": 1.9, "HSE06-D3(BJ)": -0.4, "rev-vdW-DF2": 4.6, "RPBE": null, "ωB97M-V on a cluster": -3.9}, "spread_in_decades": 8.5}, {"celsius": 250, "log10_per_second": {"r²SCAN+rVV10": 6.2, "HSE06-D3(BJ)": 4.9, "rev-vdW-DF2": 7.7, "RPBE": null, "ωB97M-V on a cluster": 2.9}, "spread_in_decades": 4.8}]}, {"of": "Backwards from the path's end over the saddle.", "rates": [{"celsius": 25, "log10_per_second": {"r²SCAN+rVV10": 7.4, "HSE06-D3(BJ)": 9.0, "rev-vdW-DF2": 8.5, "RPBE": 11.1, "ωB97M-V on a cluster": 9.1}, "spread_in_decades": 1.7}, {"celsius": 250, "log10_per_second": {"r²SCAN+rVV10": 9.8, "HSE06-D3(BJ)": 10.7, "rev-vdW-DF2": 10.4, "RPBE": 11.8, "ωB97M-V on a cluster": 10.8}, "spread_in_decades": 1.0}, {"celsius": 600, "log10_per_second": {"r²SCAN+rVV10": 11.0, "HSE06-D3(BJ)": 11.6, "rev-vdW-DF2": 11.4, "RPBE": 12.3, "ωB97M-V on a cluster": 11.6}, "spread_in_decades": 0.6}]}]}, "states": {"about": "All of these are r²SCAN+rVV10's, unless a key names another method. An atom's number is its place in the cell, and a bonded neighbour is any atom within about 1.3 times the sum of the covalent radii, which at a saddle can be a mere contact. Energies count from the surface before the step, with any arriving gas far away. An imaginary wavenumber is from DFT's curvature along a direction that the optimiser's model gave, so its size is roughly a lower limit. A slab's gap and edges are those of the whole thin slab at its k-points, surface states and underside included, so they aren't the material's own. Those points omit Γ, so they can overstate even the slab's gap, and serve only to compare states. Where a molecule has no bound empty level, its LUMO is a state of its box. The dipole is the whole cell's, and is positive where its positive end is on top. Bader's charges are left out where their basins were doubtful, and on a slab with covalent bonds between like atoms, where their signs can mislead. Hirshfeld's are on another scale, and are usually several times smaller. ", "in_order": [{"state": "the surface before the step", "is": "a minimum", "bonded_neighbours_Å": {"Ge52": "Br76 2.30, Ge44 2.45, Ge45 2.45, Ge49 2.52"}, "hirshfeld_charges_e": {"Ge52": 0.09}, "gap_eV": {"r²SCAN+rVV10": 1.26, "HSE06-D3(BJ)": 1.64}, "band_edges_from_the_vacuum_eV": {"r²SCAN+rVV10": {"highest_filled": -6.05, "lowest_empty": -4.78}, "HSE06-D3(BJ)": {"highest_filled": -6.3, "lowest_empty": -4.66}}, "dipole_e_Å": -0.91}, {"state": "the arriving gas", "is": "a molecule of Cl₂", "lengths_Å": {"Cl81–Cl82": 1.99}, "bonded_neighbours_Å": {"Cl81": "Cl82 1.99", "Cl82": "Cl81 1.99"}, "hirshfeld_charges_e": {"Cl81": 0.0, "Cl82": 0.0}, "homo_lumo_gap_eV": {"r²SCAN+rVV10": 3.5, "HSE06-D3(BJ)": 4.8}}, {"state": "the path's start", "is": "a minimum", "energy_eV": -0.21, "lengths_Å": {"Cl81–Cl82": 2.0, "Ge52–Cl81": 4.93}, "bonded_neighbours_Å": {"Ge52": "Br76 2.30, Ge45 2.44, Ge44 2.45, Ge49 2.52", "Cl81": "Cl82 2.00", "Cl82": "Cl81 2.00"}, "hirshfeld_charges_e": {"Ge52": 0.09, "Cl81": -0.02, "Cl82": -0.02}, "gap_eV": {"r²SCAN+rVV10": 1.26, "HSE06-D3(BJ)": 1.63}, "dipole_e_Å": -0.99}, {"state": "the saddle", "is": "a saddle", "energy_eV": 0.38, "lengths_Å": {"Cl81–Cl82": 2.1, "Ge52–Cl81": 2.82}, "bonded_neighbours_Å": {"Ge52": "Br76 2.32, Ge44 2.45, Ge45 2.46, Ge49 2.75", "Cl81": "Cl82 2.10", "Cl82": "Cl81 2.10"}, "hirshfeld_charges_e": {"Ge52": 0.1, "Cl81": 0.01, "Cl82": -0.07}, "gap_eV": {"r²SCAN+rVV10": 1.12, "HSE06-D3(BJ)": 1.5}, "dipole_e_Å": -0.98}, {"state": "the path's end", "is": "a minimum", "energy_eV": 0.06, "lengths_Å": {"Cl81–Cl82": 2.57, "Ge52–Cl81": 2.37}, "bonded_neighbours_Å": {"Ge52": "Br76 2.29, Cl81 2.37, Ge45 2.43, Ge44 2.43", "Cl81": "Ge49 2.33, Ge52 2.37", "Cl82": "none"}, "hirshfeld_charges_e": {"Ge52": 0.11, "Cl81": 0.06, "Cl82": -0.4}, "gap_eV": {"r²SCAN+rVV10": 1.07, "HSE06-D3(BJ)": 1.38}, "dipole_e_Å": -1.51, "other_bonds_since_the_reactants": "Ge49–Cl81 formed, and Ge49–Ge52 parted"}]}, "structures": {"about": "Positions in Å of the reacting groups and the atoms that hold them, with the vacuum along +z. The minima and saddles are r²SCAN+rVV10's. The slab is periodic in its plane, so two bonded atoms may be printed a cell apart.", "the path's start": "Ge44 7.01 1.48 14.04; Ge45 9.84 4.31 14.02; Ge49 6.19 5.12 15.29; Ge52 7.98 3.34 15.28; Br76 8.58 2.79 17.43; Cl81 5.75 3.35 19.67; Cl82 5.83 1.84 20.98", "the saddle": "Ge44 6.98 1.49 14.02; Ge45 9.81 4.36 13.96; Ge49 6.10 5.22 15.29; Ge52 8.05 3.28 15.30; Br76 9.43 2.23 16.84; Cl81 6.35 3.54 17.53; Cl82 5.82 3.01 19.49", "the path's end": "Ge44 6.95 1.45 13.94; Ge45 9.87 4.36 13.94; Ge49 5.82 5.49 15.19; Ge52 8.21 3.10 15.19; Br76 9.44 1.88 16.70; Cl81 6.99 4.31 16.83; Cl82 6.06 5.21 19.04"}, "notes_on_the_results": {"doubts": ["By the path's end, Ge49–Ge52 parted too. The search didn't ask for that, and the energies include it."]}, "run_times": ["search for the step's paths with the learned potential PET-MAD and D3(BJ), 2 runs (82 atoms): 1,650 to 5,194 s each on 16 vCPUs (AMD EPYC).", "starts for a second search with the learned potential PET-MAD and D3(BJ), 2 runs (82 atoms): 172 to 182 s each on 8 vCPUs (AMD EPYC, Intel Xeon).", "searches for saddles and their ends with a learned potential, and not DFT, 2 runs (82 atoms): 115 to 142 s each on one shared H100.", "single points on a second search's paths with the learned potential PET-MAD and D3(BJ), 2 runs (82 atoms): 23 to 25 s each on 4 vCPUs (AMD EPYC, Intel Xeon).", "search for the lowest product with the learned potential PET-MAD and D3(BJ) (82 atoms): 172 s on 16 vCPUs (Intel Xeon).", "single points of a molecule or a capped cluster in HSE06-D3(BJ), ωB97M-V, r²SCAN+rVV10, in a triple-zeta basis, in PySCF, 4 runs (23 to 25 atoms): 303 to 427 s each on 32 vCPUs (AMD EPYC, Intel Xeon).", "single points of a molecule or a capped cluster in HSE06-D3(BJ), ωB97M-V, r²SCAN+rVV10, in a triple-zeta basis, in PySCF (2 atoms): 11 s on 8 vCPUs (Intel Xeon).", "search for open lines to the bond with the learned potential PET-MAD and D3(BJ) (82 atoms): 291 s on 16 vCPUs (Intel Xeon).", "search for an intact product with the learned potential PET-MAD and D3(BJ) (82 atoms): 231 s on 16 vCPUs (Intel Xeon)."]}